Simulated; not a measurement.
{"title": "Selective deposition: a molecule's loss from a full layer of HCOOH [formic acid] on amorphous HfO₂ with 6.7 OH per nm², by H₂O [water]", "notation": "A star marks what is bound to the surface. Where an atom or a bond is called the face's, it may be the layer's.", "scope": "Only a few sorts of loss were searched, and “the by-product” is whatever leaves the layer. No other isomer of what leaves was searched.", "series": [{"series": "Selective deposition: a molecule's loss from a layer of HCOOH [formic acid] on each surface, by H₂O [water]", "what_changes": "the surface"}, {"series": "Selective deposition: a molecule's loss from a layer of each inhibitor on amorphous HfO₂ with 6.7 OH per nm², by H₂O [water]", "what_changes": "the inhibitor"}, {"series": "Selective deposition: a molecule's loss from a layer of HCOOH [formic acid] on amorphous HfO₂ with 6.7 OH per nm², by each co-reactant", "what_changes": "the co-reactant"}], "method": {"slab": "The slab was cut from a glass that the learned potential PET-MAD-S 1.6 quenched from the melt, and that r²SCAN+rVV10 relaxed to zero stress. Its lower part is held, and carries three split water molecules. That potential placed the water, and annealed the slab, and r²SCAN+rVV10 then chose among several forms. It carries a layer of CHO₂ from HCOOH, held by O–Hf bonds, in place of some of the face's OH (HCOOH + OH* → CHO₂* + H₂O), with 8 in the cell, or 6.7 per nm². Learned potentials proposed that packing, and it's full by our own criterion. For each sort of loss up to three molecules were tried, from the half that the potential finds better held (or the nearest pairs, for a disulfide), and the easiest is given. A weaker one may go sooner, and the last ones later. For this record DFT relaxed all but the 49 held atoms of the slab's 121 (Hf₂₈C₈H₁₄O₇₁), in a periodic cell of 11.05 by 10.82 Å at 92° (1.19 nm²) that is 30 Å high.", "dft": "Plane-wave PAW DFT in our DFT code, with a cutoff of 540 eV (around which the plane waves fade out), the Γ point alone, Gaussian smearing of 0.01 eV and a dipole correction. Each gas is one molecule in a box, at the same cutoff. Structures were converged on r²SCAN+rVV10's own forces, to 0.03 eV/Å unless a doubt says otherwise, by our optimiser, in which a learned potential only chooses the next point. Each energy is then a single point with a search for lower electronic states, magnetic ones included. The values in HSE06-D3(BJ), optB88-vdW, rev-vdW-DF2 and ωB97M-V are such single points on r²SCAN+rVV10's structures, and not those methods' own minima or saddles. VASP 6.6.1 repeated r²SCAN+rVV10's single points, with its own PAW datasets and a cutoff of 600 eV.", "search_for_poses": "The bound state is the lowest unreacted one that the searches for reactions met, so only places near the reacting sites were tried.", "search_for_reactions": "The sorts of reaction were chosen by rule, from the molecule's groups and the face's sites. Each was searched with the potential PET-MAD (PET-MAD-S 1.6, learned from r²SCAN without spin), with D3(BJ) added, from many docked starts at a few sites of each kind, by climbing from half-made bonds and by driving them. DFT followed the likeliest paths of the likeliest sorts, going by their tops and by how firmly their products are held. A product is its own path's, and a lower one may lie at another site. A saddle has a negative curvature in DFT, and was followed down on both sides. No barrier was searched for between the gas, the bound state and a path's own start. A lower path, or another reaction altogether, may exist.", "warnings": "The optimiser's points go through the program's interface for dynamics, which can warn of a trajectory's energy whenever the search jumps to an unrelated structure. A real change of electronic state at a given structure shows against its single point, and is then listed as a doubt.", "states": "All of these are r²SCAN+rVV10's, unless a key names another method. An atom's number is its place in the cell, and a bonded neighbour is any atom within about 1.3 times the sum of the covalent radii, which at a saddle can be a mere contact. Energies count from the surface before the step, with any arriving gas far away. An imaginary wavenumber is from DFT's curvature along a direction that the optimiser's model gave, so its size is a lower limit. A slab's gap and edges are those of the whole thin slab at its k-points, surface states and underside included, so they aren't the material's own. Where a molecule has no bound empty level, its LUMO is a state of its box. The dipole is the whole cell's, and is positive where its positive end is on top. Positions are those of the molecule and the atoms that hold it, with the vacuum along +z."}, "known_errors": ["This method's transition states missed our check against measurements: r²SCAN+rVV10 put 18 of 19, mostly of small molecules on silicon and metals, lower against the gas than experiments do, and was off by 0.38 eV on average (76% of their mean size, or 3.7 decades in a rate at 250 °C), and rev-vdW-DF2 by 0.30 eV (59%). A second check judged r²SCAN+rVV10's mean errors by pass marks that we fixed beforehand. Its measurements are mostly of small molecules, and its desorptions mostly of weakly bound ones, near 200 K. The 55 free-energy barriers to desorption from metals were 22% off, mostly too high, which passes, but is no better than guessing one value for all (rev-vdW-DF2 was 30% off, mostly too low, and misses). Without Au and Ag r²SCAN+rVV10's error is 32%, which would miss. The 31 on bare oxides and graphite were 18% off, which passes (rev-vdW-DF2 was 29% off, and misses). The 20 prefactors of desorption were 1.5 decades off, mostly too high, which only just passes, but is no better than guessing one value for all. The 16 free-energy barriers to a first reaction on metals were 26% off, mostly too low, which misses (rev-vdW-DF2 was 26% off, mostly too low, and misses). The 14 free-energy barriers to a layer's decomposition on metals were 51% off, mostly too high, which misses, and is no better than guessing one value for all (rev-vdW-DF2 was 50% off, and misses). The worst was four times too high, in a perfect layer that left its fragments no free site, and 3 more layers gave no value. The 10 chances that a precursor reacts at a collision were 4.2 decades off, too high in 8, which misses, and is no better than guessing one value for all (rev-vdW-DF2 was 4.0 decades off, too high in 8, and misses). About half of those references are our estimates from the dose that saturates a face, whereas the calculation is for its best site. The 12 chances that H₂ or CH₄ reacts at a collision with a metal were 1.6 decades off, too high in 12, which passes (rev-vdW-DF2 was 1.0 decades off, too high in 10, and passes). The 43 full layers' densities were 27% off, which misses. On metals the outcome was right for 42 of 43 molecules that react on heating, and 18 of 27 that leave whole, which misses. Another 5 of its slowest cases hadn't ended. No rate was checked for a precursor of Mo, Ru or Hf, on a native oxide, or for any precursor on a layer.", "Outside the rates, energies are electronic ones, extrapolated to no smearing, with no zero-point, thermal or entropy terms and no spin–orbit coupling. They hold for this slab and coverage, and the slab's size wasn't varied for this case.", "The layer is one small, perfect patch, and its neighbours' rearranging adds noise to every energy. A molecule beside a gap, a step or an earlier loss may go much sooner. One that has made further bonds to the face or to its neighbours, which this layer leaves out, may go much later.", "These are calculated steps on ideal slabs, and no forecast of whether or where a film grows, even where the methods agree. A rule that we built on such steps called 22 of 50 published cases of selective deposition rightly (44%), where always saying “no selectivity” gets 25."], "doubts": ["This is one patch of 1.2 nm² of one glass, whose sites differ from each other and from other patches'.", "Some of these results are doubtful; see the notes after them."], "binding": {"value": {"quantity": "adsorption energy, which is negative where it binds. With its sign turned it's the barrier to desorption, if none lies in the way of adsorption", "eV": {"r²SCAN+rVV10": -0.79, "HSE06-D3(BJ)": -0.65, "optB88-vdW": -0.69, "rev-vdW-DF2": -0.62, "ωB97M-V": -0.73, "r²SCAN+rVV10 in VASP": -0.79}, "agreement": "The slab's 5 methods with dispersion agree on the sign, and span 0.17 eV, or 22% of r²SCAN+rVV10's value."}, "held_by": "1 bond between its O and the face's Hf and 3 hydrogen bonds between its H and the face's O", "shortest_distances_Å": {"its O to the face's Hf": 2.39, "its H to the face's O": 2.05}, "states": {"the surface alone": {"bonded_neighbours_Å": {"Hf69": "O77 2.07, O57 2.10, O74 2.11, O40 2.13, O67 2.17, O79 2.18, O54 2.27"}, "bader_charges_e": {"Hf69": 2.71}, "gap_eV": {"r²SCAN+rVV10": 3.5, "HSE06-D3(BJ)": 4.68}, "band_edges_from_the_vacuum_eV": {"r²SCAN+rVV10": {"highest_filled": -5.99, "lowest_empty": -2.49}, "HSE06-D3(BJ)": {"highest_filled": -6.63, "lowest_empty": -1.94}}, "dipole_e_Å": 0.39}, "the free molecule": {"bonded_neighbours_Å": {"O122": "H123 0.96, H124 0.96", "H123": "O122 0.96"}, "bader_charges_e": {"O122": -1.13, "H123": 0.57}, "homo_lumo_gap_eV": {"r²SCAN+rVV10": 7.22, "HSE06-D3(BJ)": 7.97}}, "the bound molecule": {"bonded_neighbours_Å": {"Hf69": "8 O at 2.07 to 2.39", "O122": "H124 0.97, H123 0.97, Hf69 2.39", "H123": "O122 0.97"}, "bader_charges_e": {"Hf69": 2.73, "O122": -1.22, "H123": 0.64, "sum over the atoms from the gas": 0.04}, "gap_eV": {"r²SCAN+rVV10": 3.46, "HSE06-D3(BJ)": 4.63}, "dipole_e_Å": 0.66}}, "vibrations": {"method": "r²SCAN+rVV10, harmonic, with imaginary wavenumbers written as negative", "moving_atoms": "H2O4", "zero_point_energy_less_the_reactants_eV": 0.13, "wavenumbers_per_cm": [3733, 3591, 1596, 1140, 1052, 772, 664, 562, 508, 469, 436, 397, 366, 276, 250, 220, 205, 183]}, "positions_Å": "Hf69 10.46 -2.19 14.83; O122 10.21 -1.97 17.20; H123 11.10 -1.67 17.47; H124 10.08 -2.86 17.55"}, "reactions": [{"sort": "the group's replacement by the co-reactant", "equation": "CHO₂* + H₂O → HCOOH + OH*", "reacting_bonds": {"where_the_path's_search_began": "at a Hf atom bonded to seven O, for the first molecule that was tried", "bonds_to_form": ["H123–O110", "O122–Hf70"], "bonds_to_break": ["O122–H123"], "bonds_free_to_break_or_stay": ["O110–Hf55", "O110–Hf70", "O112–Hf71"]}, "outcome": "One saddle was found on the path.", "doubts": ["Some of these results are doubtful; see the notes after them."], "values": [{"quantity": "barrier, from the bound molecule to the highest saddle", "eV": {"r²SCAN+rVV10": 1.19, "HSE06-D3(BJ)": 1.24, "optB88-vdW": 1.24, "rev-vdW-DF2": 1.2, "ωB97M-V": 1.23, "r²SCAN+rVV10 in VASP": 1.17}, "agreement": "The slab's 5 methods with dispersion span 0.05 eV, or 4% of r²SCAN+rVV10's value."}, {"quantity": "energy of the highest saddle, from the reactants apart", "eV": {"r²SCAN+rVV10": 0.4, "HSE06-D3(BJ)": 0.59, "optB88-vdW": 0.55, "rev-vdW-DF2": 0.58, "ωB97M-V": 0.5, "r²SCAN+rVV10 in VASP": 0.38}, "agreement": "The slab's 5 methods with dispersion agree on the sign, and span 0.19 eV, or 47% of r²SCAN+rVV10's value."}, {"quantity": "reaction energy with all the products on the surface, from the reactants apart", "eV": {"r²SCAN+rVV10": -0.38, "HSE06-D3(BJ)": -0.24, "optB88-vdW": -0.27, "rev-vdW-DF2": -0.24, "ωB97M-V": -0.25, "r²SCAN+rVV10 in VASP": -0.39}, "agreement": "The slab's 5 methods with dispersion agree on the sign, and span 0.14 eV, or 37% of r²SCAN+rVV10's value."}, {"quantity": "reaction energy with the by-product in the gas, from the reactants apart", "eV": {"r²SCAN+rVV10": 0.57, "HSE06-D3(BJ)": 0.4, "optB88-vdW": 0.51, "rev-vdW-DF2": 0.41, "ωB97M-V": 0.64, "r²SCAN+rVV10 in VASP": 0.57}, "agreement": "The slab's 5 methods with dispersion agree on the sign, and span 0.24 eV, or 42% of r²SCAN+rVV10's value."}, {"quantity": "desorption energy of the by-product, which includes the surface's relaxation afterwards, with no barrier searched for", "eV": {"r²SCAN+rVV10": 0.95, "HSE06-D3(BJ)": 0.65, "optB88-vdW": 0.78, "rev-vdW-DF2": 0.64, "ωB97M-V": 0.89, "r²SCAN+rVV10 in VASP": 0.97}, "agreement": "The slab's 5 methods with dispersion agree on the sign, and span 0.31 eV, or 33% of r²SCAN+rVV10's value."}], "states": [{"state": "the path's start", "is": "a minimum", "energy_eV": -0.36, "lengths_Å": {"H123–O110": 1.64, "O122–Hf70": 2.22, "O122–H123": 0.98, "O110–Hf55": 2.31, "O110–Hf70": 3.89, "O112–Hf71": 2.27}}, {"state": "the saddle", "is": "a saddle", "energy_eV": 0.4, "lengths_Å": {"H123–O110": 1.03, "O122–Hf70": 2.31, "O122–H123": 1.6, "O110–Hf55": 3.36, "O110–Hf70": 4.3, "O112–Hf71": 2.16}, "angles_deg": {"O122–H123–O110": 150, "Hf55–O110–H123": 45, "Hf70–O110–H123": 44, "H123–O122–Hf70": 136, "O110–Hf70–O122": 29}, "imaginary_wavenumber_per_cm": 77, "bonded_neighbours_Å": {"Hf55": "O78 1.89, O116 2.10, O92 2.18, O120 2.20, O102 2.21, O122 2.24, O118 2.35, C119 2.65", "Hf70": "O56 2.02, O77 2.06, O61 2.12, O67 2.16, O120 2.22, O90 2.28, O122 2.31", "Hf71": "O59 2.00, O63 2.02, O74 2.04, O112 2.16, O98 2.25, O66 2.26, O67 2.40", "O110": "H123 1.03, C111 1.27", "O112": "C111 1.23, Hf71 2.16", "O122": "H124 0.97, Hf55 2.24, Hf70 2.31", "H123": "O110 1.03"}, "bader_charges_e": {"Hf55": 2.72, "Hf70": 2.74, "Hf71": 2.72, "O110": -1.2, "O112": -1.29, "O122": -1.29, "H123": 0.64}, "gap_eV": {"r²SCAN+rVV10": 3.39, "HSE06-D3(BJ)": 4.55}, "dipole_e_Å": 0.42}, {"state": "the path's end", "is": "a minimum", "energy_eV": -0.38, "lengths_Å": {"H123–O110": 1.05, "O122–Hf70": 2.19, "O122–H123": 3.89, "O110–Hf55": 3.85, "O110–Hf70": 4.95, "O112–Hf71": 2.29}, "bonded_neighbours_Å": {"Hf55": "O78 1.89, O116 2.10, O122 2.16, O92 2.18, O102 2.18, O120 2.20, O118 2.49, C119 2.72", "Hf70": "O56 2.03, O77 2.05, O61 2.10, O122 2.19, O67 2.19, O120 2.28, O90 2.32", "Hf71": "O59 1.99, O63 2.01, O74 2.05, O98 2.24, O66 2.25, O112 2.29, O67 2.38", "O110": "H123 1.05, C111 1.27", "O112": "C111 1.25, Hf71 2.29, Hf72 2.49", "O122": "H124 0.97, Hf55 2.16, Hf70 2.19", "H123": "O110 1.05"}, "bader_charges_e": {"Hf55": 2.74, "Hf70": 2.74, "Hf71": 2.71, "O110": -1.22, "O112": -1.3, "O122": -1.28, "H123": 0.66}, "gap_eV": {"r²SCAN+rVV10": 3.65, "HSE06-D3(BJ)": 4.8}, "dipole_e_Å": 0.44, "other_bonds_since_the_reactants": "Hf55–O122 formed"}, {"state": "the surface after the step", "is": "a minimum", "lengths_Å": {"O122–Hf70": 2.16}, "bonded_neighbours_Å": {"Hf55": "O78 1.90, O116 2.10, O122 2.14, O92 2.17, O102 2.21, O120 2.24, O118 2.45, C119 2.72", "Hf70": "O56 2.03, O77 2.06, O61 2.11, O122 2.16, O67 2.21, O90 2.26, O120 2.28", "Hf71": "O59 1.96, O63 2.01, O74 2.05, O98 2.12, O66 2.23, O67 2.31", "O122": "H124 0.97, Hf55 2.14, Hf70 2.16"}, "bader_charges_e": {"Hf55": 2.73, "Hf70": 2.75, "Hf71": 2.68, "O122": -1.29}, "gap_eV": {"r²SCAN+rVV10": 3.76, "HSE06-D3(BJ)": 4.9}, "band_edges_from_the_vacuum_eV": {"r²SCAN+rVV10": {"highest_filled": -6.23, "lowest_empty": -2.47}, "HSE06-D3(BJ)": {"highest_filled": -6.87, "lowest_empty": -1.97}}, "dipole_e_Å": 0.23, "other_bonds_since_the_reactants": "Hf55–O122 formed"}, {"state": "the leaving gas", "is": "a molecule of CH₂O₂", "lengths_Å": {"H123–O110": 0.97}, "bonded_neighbours_Å": {"O110": "H123 0.97, C111 1.34", "O112": "C111 1.20", "H123": "O110 0.97"}, "bader_charges_e": {"O110": -1.15, "O112": -1.21, "H123": 0.59}, "homo_lumo_gap_eV": {"r²SCAN+rVV10": 6.06, "HSE06-D3(BJ)": 7.47}}], "positions_Å": {"the saddle": "Hf55 4.58 5.76 17.48; O56 6.73 6.91 13.47; O59 6.70 10.48 13.56; O61 8.23 4.83 14.66; O63 8.52 12.62 14.26; O66 6.13 12.75 15.08; O67 7.96 8.72 14.86; Hf70 7.46 6.68 15.34; Hf71 7.64 11.07 15.22; O74 9.61 10.55 15.35; O77 9.51 6.82 15.57; O90 7.78 7.30 17.51; O98 7.73 12.08 17.23; O110 5.10 9.02 18.07; C111 6.03 9.80 17.68; O112 6.23 10.04 16.49; H113 6.65 10.21 18.48; O120 6.38 5.07 16.42; O122 5.42 7.37 16.17; H123 4.93 8.45 17.23; H124 4.81 7.48 15.41", "the surface after the step": "Hf55 4.74 6.29 17.55; O56 6.78 6.89 13.46; O59 6.66 10.46 13.55; O61 8.26 4.81 14.67; O63 8.51 12.59 14.28; O66 6.18 12.72 15.18; O67 7.96 8.75 14.85; Hf70 7.49 6.65 15.35; Hf71 7.62 11.02 15.16; O74 9.61 10.56 15.36; O77 9.53 6.83 15.56; O90 7.85 7.43 17.44; O98 6.98 10.85 17.18; O120 6.44 5.12 16.67; O122 5.60 7.48 15.99; H124 4.95 7.55 15.28"}, "notes_on_the_results": {"doubts": ["Its top has no imaginary vibration among the atoms that were moved, so it's very flat, or needs more of the face to move.", "The path's start lies 0.44 eV above the adsorbed complex. No path up to it was converged, so a higher saddle may lie there."]}}], "rates": {"about": "Rates are by transition-state theory, from each named method's energies on r²SCAN+rVV10's structures, with a value for each temperature. The spread is the range of the methods' logarithms. rev-vdW-DF2 and optB88-vdW are close kin, so their agreement shows little. Gases are ideal, with their translation, rigid rotation, symmetry number and spin. Calculated vibrations are r²SCAN+rVV10's harmonic ones, of the whole molecule and of the surface's light atoms that it engages. A small imaginary one counts as real, and any under 50 cm⁻¹ is raised to that. Every site is taken to cover 0.2 nm², to match the calculated one, to ignore its neighbours and to trap each molecule that strikes it while it's empty. Desorption follows from that by detailed balance. “At once” marks a constant over kT/h, about 10¹³ s⁻¹, where this theory fails and no spread is given. A reaction's rate is how fast an unreacted site is converted for good, if that were its only reaction. A layer's group that leaves as a molecule counts as lost only once it's in the gas. The rate includes the wait for a molecule, so it can't exceed the collisions, and methods that all reach that limit may still differ on the barrier. Tunnelling, other conformers and a weakly bound molecule's free gliding are left out, so the spread isn't the whole error. These are single steps on an ideal face, and not rates of growth. Where a top has no imaginary vibration, its softest one is taken as the reaction's.", "celsius": [150, 250, 350, 450], "gas_pressure_Pa": 10, "log10_collisions_with_a_site_per_second": [4.8, 4.7, 4.7, 4.7], "the_whole_molecule": {"vibrations": "calculated", "entropy_of_adsorption_J_per_mol_K_at_250_C_and_1_bar": -154, "desorption": {"log10_prefactor_per_second_at_250_C": 16.6, "arrhenius_activation_energy_eV_at_250_C": {"r²SCAN+rVV10": 0.67, "rev-vdW-DF2": 0.5, "optB88-vdW": 0.57, "HSE06-D3(BJ)": 0.52, "ωB97M-V": 0.61}, "log10_rate_constant_per_second": {"r²SCAN+rVV10": [8.5, 10.1, 11.1, 11.8], "rev-vdW-DF2": [10.6, 11.7, 12.5, 13.0], "optB88-vdW": [9.7, 11.0, 11.9, 12.5], "HSE06-D3(BJ)": [10.3, 11.5, 12.3, 12.9], "ωB97M-V": [9.3, 10.7, 11.6, 12.3], "spread": [2.1, 1.6, 1.4, 1.2]}}, "log10_share_of_sites_taken_if_it_did_not_react": {"r²SCAN+rVV10": [-3.8, -5.4, -6.4, -7.2], "rev-vdW-DF2": [-5.8, -7.0, -7.8, -8.4], "optB88-vdW": [-4.9, -6.3, -7.2, -7.9], "HSE06-D3(BJ)": [-5.5, -6.8, -7.6, -8.2], "ωB97M-V": [-4.5, -6.0, -6.9, -7.6], "spread": [2.0, 1.6, 1.4, 1.2]}}, "reactions": [{"equation": "CHO₂* + H₂O → HCOOH + OH*", "vibrations": "calculated", "over_its_transition_state_from_the_bound_molecule": {"log10_prefactor_per_second_at_250_C": 12.2, "arrhenius_activation_energy_eV_at_250_C": {"r²SCAN+rVV10": 1.16, "rev-vdW-DF2": 1.17, "optB88-vdW": 1.21, "HSE06-D3(BJ)": 1.2, "ωB97M-V": 1.2}, "log10_rate_constant_per_second": {"r²SCAN+rVV10": [-1.6, 1.0, 2.8, 4.1], "rev-vdW-DF2": [-1.7, 0.9, 2.7, 4.0], "optB88-vdW": [-2.2, 0.5, 2.4, 3.8], "HSE06-D3(BJ)": [-2.1, 0.6, 2.5, 3.8], "ωB97M-V": [-2.1, 0.7, 2.5, 3.9], "spread": [0.6, 0.5, 0.4, 0.3]}}, "log10_reverse_rate_constant_per_second": {"r²SCAN+rVV10": [3.7, 5.5, 6.8, 7.7], "rev-vdW-DF2": [3.3, 5.2, 6.5, 7.4], "optB88-vdW": [3.3, 5.2, 6.5, 7.4], "HSE06-D3(BJ)": [3.1, 5.0, 6.3, 7.3], "ωB97M-V": [4.0, 5.8, 7.0, 7.9], "spread": [0.9, 0.8, 0.7, 0.6]}, "desorption_of_its_by_product": {"log10_prefactor_per_second_at_250_C": 18.6, "arrhenius_activation_energy_eV_at_250_C": {"r²SCAN+rVV10": 0.88, "optB88-vdW": 0.71, "HSE06-D3(BJ)": 0.58, "ωB97M-V": 0.82}, "log10_rate_constant_per_second": {"r²SCAN+rVV10": [8.0, 10.0, 11.4, 12.4], "rev-vdW-DF2": [11.7, "at once", "at once", "at once"], "optB88-vdW": [10.1, 11.7, 12.8, "at once"], "HSE06-D3(BJ)": [11.7, 13.0, "at once", "at once"], "ωB97M-V": [8.8, 10.7, 11.9, 12.8], "spread": [3.7, null, null, null]}}, "log10_chance_that_a_colliding_molecule_reacts_before_it_leaves": {"r²SCAN+rVV10": [-10.1, -9.0, -8.3, -7.7], "rev-vdW-DF2": [-12.3, -10.8, -9.7, -9.0], "optB88-vdW": [-11.9, -10.5, -9.5, -8.8], "HSE06-D3(BJ)": [-12.4, -10.9, -9.8, -9.1], "ωB97M-V": [-11.4, -10.1, -9.1, -8.4], "spread": [2.3, 1.9, 1.5, 1.4]}, "log10_rate_per_site_per_second": {"r²SCAN+rVV10": [-5.4, -4.3, -3.6, -3.0], "rev-vdW-DF2": [-7.5, -6.1, -5.1, -4.3], "optB88-vdW": [-7.2, -5.8, -4.8, -4.1], "HSE06-D3(BJ)": [-7.7, -6.2, -5.1, -4.4], "ωB97M-V": [-6.6, -5.3, -4.4, -3.8], "spread": [2.3, 1.9, 1.5, 1.4]}}]}, "notes_on_the_results": {"doubts": ["The layer is crowded, in that its weakest molecule gains 0.9 eV less than a lone one in r²SCAN+rVV10. Any one molecule's loss can relieve that, so a fast loss may only thin the layer."]}, "run_times": ["r²SCAN+rVV10 relaxation in our DFT code, with the learned potential PET-MAD choosing the steps, 5 runs (119 to 124 atoms): 65 to 403 s each on 16 vCPUs (AMD EPYC, Intel Xeon).", "r²SCAN+rVV10 single point in our DFT code, with a search for lower electronic states, 8 runs (119 to 124 atoms): 116 to 667 s each on 16 vCPUs (AMD EPYC, Intel Xeon).", "r²SCAN+rVV10 relaxation of a molecule in our DFT code, with the learned potential PET-MAD choosing the steps, 2 runs (3 to 5 atoms): 14 to 41 s each on 8 vCPUs (AMD EPYC, Intel Xeon).", "r²SCAN+rVV10 single point of a molecule in our DFT code, with a search for lower electronic states, 2 runs (3 to 5 atoms): 15 to 106 s each on 8 vCPUs (AMD EPYC, Intel Xeon).", "search for the step's paths with the learned potential PET-MAD and D3(BJ) (124 atoms): 6,793 s on 32 vCPUs (Intel Xeon).", "r²SCAN+rVV10 search for saddles and their ends in our DFT code, with the learned potential PET-MAD choosing the steps (124 atoms): 521 s on 16 vCPUs (AMD EPYC).", "anneals by molecular dynamics, and relaxations with a learned potential, and not DFT (119 atoms): 59 s on one shared H100.", "rev-vdW-DF2 single point of a molecule in our DFT code, with a search for lower electronic states, 2 runs (3 to 5 atoms): 9 to 39 s each on 8 vCPUs (AMD EPYC, Intel Xeon).", "optB88-vdW single point of a molecule in our DFT code, with a search for lower electronic states, 2 runs (3 to 5 atoms): 16 to 40 s each on 8 vCPUs (AMD EPYC, Intel Xeon).", "HSE06-D3(BJ) single point of a molecule in our DFT code, with a search for lower electronic states, 2 runs (3 to 5 atoms): 10 to 46 s each on 8 vCPUs (AMD EPYC, Intel Xeon).", "ωB97M-V single point of a molecule in our DFT code, with a search for lower electronic states, 2 runs (3 to 5 atoms): 44 to 127 s each on 8 vCPUs (AMD EPYC, Intel Xeon).", "rev-vdW-DF2 single point in our DFT code, with a search for lower electronic states (121 atoms): 81 s on 16 vCPUs (Intel Xeon).", "optB88-vdW single point in our DFT code, with a search for lower electronic states (121 atoms): 64 s on 16 vCPUs (AMD EPYC).", "HSE06-D3(BJ) single point in our DFT code, with a search for lower electronic states (121 atoms): 1,385 s on 16 vCPUs (Intel Xeon).", "ωB97M-V single point in our DFT code, with a search for lower electronic states (121 atoms): 1,842 s on 16 vCPUs (AMD EPYC).", "rev-vdW-DF2 single points on 4 structures in our DFT code, with a search for lower electronic states (124 atoms): 728 s on 16 vCPUs (Intel Xeon).", "optB88-vdW single points on 4 structures in our DFT code, with a search for lower electronic states (124 atoms): 321 s on 16 vCPUs (Intel Xeon).", "HSE06-D3(BJ) single points on 4 structures in our DFT code, with a search for lower electronic states (124 atoms): 2,402 s on 16 vCPUs (Intel Xeon).", "ωB97M-V single points on 4 structures in our DFT code, with a search for lower electronic states (124 atoms): 8,055 s on 16 vCPUs (AMD EPYC).", "r²SCAN+rVV10 force constants by finite differences in our DFT code, 8 runs (119 to 124 atoms): 260 to 981 s each on 16 vCPUs (AMD EPYC, Intel Xeon).", "r²SCAN+rVV10 force constants by finite differences in our DFT code, 2 runs (3 to 5 atoms): 57 to 220 s each on 8 vCPUs (AMD EPYC, Intel Xeon)."]}